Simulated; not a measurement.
{"formula": "Ba2ScSbO6", "space_group": "Fm-3m", "property": "Seebeck coefficient against doping and temperature", "of": {"carriers": "electrons"}, "method": {"name": "Boltzmann equation at a constant relaxation time, on r²SCAN's bands with spin–orbit coupling", "program": "The DFT code and BoltzTraP2 26.3.1"}, "notes": ["BoltzTraP2 interpolated the bands from 68 k-points that symmetry leaves distinct, and misses further points near the edges by about 1 meV.", "Each mass is that of one parabolic band with as many electrons and the same conductivity or Seebeck coefficient.", "While one sign of carrier conducts, the coefficient depends on how the relaxation time changes with energy, and not on its length. The second set of values has scattering in proportion to the density of states, which in doped crystals missed measurements by more, nearly always falling short, and sometimes had the wrong sign.", "The highest power factor is sought among the dopings of 10¹⁷ to 10²¹ per cm³ that give the coefficient the carriers' own sign, and leave the Fermi level within 0.5 eV of the gap.", "Doping only moves the Fermi level in the static crystal's bands, which is crude at 10²¹ per cm³. Phonon drag and polarons are left out, and whether the crystal can be so doped or so heated isn't calculated.", "The remaining notes are on the crystal's structure and ground state.", "The gap in r²SCAN is typically 20 to 30% too narrow, by our tests."], "caution": "Some of these results are doubtful; see the notes after them.", "values": {"net_doping_per_cm3": [1e+18, 1e+19, 1e+20, 1e+21], "seebeck_coefficient_microvolt_per_K": {"300 K": [-518, -322, -142, -38], "600 K": [-610, -412, -221, -75], "900 K": [-664, -466, -272, -107]}, "seebeck_coefficient_with_scattering_by_density_of_states_microvolt_per_K": {"300 K": [-468, -273, -104, -15], "600 K": [-558, -360, -173, -32], "900 K": [-608, -410, -217, -54]}, "conductivity_over_relaxation_time_1e18_per_ohm_m_s": {"300 K": [0.047, 0.47, 4.6, 40], "600 K": [0.045, 0.45, 4.4, 39], "900 K": [0.043, 0.43, 4.2, 37]}, "fermi_level_above_the_conduction_band_bottom_eV": {"300 K": [-0.09, -0.03, 0.05, 0.27], "600 K": [-0.24, -0.12, 0.02, 0.26], "900 K": [-0.41, -0.23, -0.04, 0.24]}, "conductivity_mass_in_electron_masses": {"300 K": [0.6, 0.6, 0.61, 0.7], "600 K": [0.63, 0.63, 0.64, 0.72], "900 K": [0.66, 0.66, 0.67, 0.76]}, "seebeck_mass_in_electron_masses": {"300 K": [1.2, 1.2, 1.2, 1.3], "600 K": [1.2, 1.2, 1.2, 1.3], "900 K": [1.2, 1.2, 1.3, 1.3]}, "highest_power_factor_over_relaxation_time_1e10_W_per_m_K2_s": {"300 K": 9.4, "600 K": 25, "900 K": 44}, "doping_at_that_power_factor_per_cm3": {"300 K": 1e+20, "600 K": 3e+20, "900 K": 6e+20}, "seebeck_coefficient_at_that_power_factor_microvolt_per_K": {"300 K": -130, "600 K": -137, "900 K": -142}, "gap_of_these_bands_eV": 4.19}, "structure": {"cell": {"a": 8.221}, "sites": [["Ba", "8c", 0.25, 0.25, 0.25], ["Sc", "4a", 0, 0, 0], ["Sb", "4b", 0.5, 0.5, 0.5], ["O", "24e", 0.257, 0, 0]], "relaxed_in": "r²SCAN", "starting_structure": "a calculated one from the Materials Cloud three-dimensional crystals database, as copied in the data set Massive Atomic Diversity"}, "ground_state": {"method": "r²SCAN", "program": "dft", "energy_above_hull_meV_per_atom": 0, "magnetic_order": "none"}, "notes_on_the_results": {"notes": ["The bands have a gap of 4.19 eV, against a gap of 4.19 eV without spin–orbit coupling.", "Within 0.3 eV of their bottom, the conduction bands have minima at X (3 valleys). Valleys with a barrier of under 15 meV between them count as one."], "on_the_method": {"known_error": "In our only tests with gaps over 1 eV in r²SCAN, on three oxides and TiCoSb, whose gaps reach 2.2 eV, it fell short of all 14 measured coefficients, typically by a third."}}, "run_times": {"this_property": ["r²SCAN+SOC single point with band energies, 2 runs (10 atoms, 4×4×4 k-mesh): 9 s (bands at 3 k-points) and 15 s (bands at 20 k-points) on 4 vCPUs (AMD EPYC).", "r²SCAN+SOC single point with band energies (10 atoms, 4×4×4 k-mesh, bands at 77 k-points): 19 s on 16 vCPUs (Intel Xeon).", "BoltzTraP2, band interpolation and Boltzmann transport (10 atoms, 13 bands, 68 irreducible k-points): 7 s on 4 vCPUs (Intel Xeon).", "BoltzTraP2, band interpolation and search for valleys (10 atoms, 13 bands, 68 irreducible k-points): 3 s on 4 vCPUs (Intel Xeon).", "Together these used 7.3 vCPU-minutes."]}}